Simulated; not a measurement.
{"property": "binding energies and charge levels of a defect pair", "host": "monoclinic ZrO₂", "formula": "ZrO2", "space_group": "P2_1/c", "defect": "Ga on a site of Zr next to Ge on a site of Zr", "symbol": "Ga_Zr–Ge_Zr", "method": "The defects' values and the gaps are calculated by DFT, and not measured. The main ones are the hybrid HSE06's, with PBE0's and r²SCAN's beside them where those were obtained. The program is the DFT code, a plane-wave PAW code, at 420 eV, with one mean-value k-point in each supercell. In every functional the cell is held at r²SCAN's lattice, and the host's sites and the distances between them are r²SCAN's. At each charge r²SCAN relaxed many starts in the small cell (sites, bonds made or broken, spins and random moves), and the best of those in the main cell. HSE06 then relaxed the best few at the charges that might be stable, with further starts where a carrier might settle on one atom. PBE0, whose gap is wider, relaxed HSE06's lowest states again. Charged cells have Kumagai and Oba's correction (Phys. Rev. B 89, 195205), by our own code, with the static permittivity. Band edges are the perfect crystal's in the same functional, a hybrid's from a coarse mesh plus r²SCAN's change to a fine one, and they aren't shifted to the measured gap. As a check of the size, r²SCAN's lowest structures were relaxed again in the large cell. There is no spin–orbit coupling, dispersion term or vibrational energy. Each run's spin is collinear and fixed. Open shells with no net spin were tried only on dangling bonds in a covalent crystal, or where some moments had turned over by themselves. Holes on separate anions were mostly tried only with parallel spins, so their net spin is undecided.", "known_error": "Against 60 measured levels of pairs, most of them in Si and none a deep one in an oxide, this method's HSE06 missed by 0.09 eV on average and by at most 0.42, so close levels or spins may be in the wrong order, and 14 of the 60 came out metastable or at or beyond a band's edge. Against 18 measured binding energies HSE06 missed by 0.21 eV on average and by at most 0.74, nearly always binding too strongly. Other functionals' values weren't checked against measurements. Levels in wide-gap oxides and nitrides are probably less sure, since they move with the share of exact exchange. The large cell moved about 95% of r²SCAN's levels and bindings by 0.09 eV or less, though it tends to move a layered host's further. Searching 61 defects again, with three times the random moves, found a lower state in HSE06 for 5 of them, by 0.2 to 0.5 eV, and at 7 of 183 stable charges.", "definitions": "The two parts are nearest neighbours of their kinds of site, and an interstitial lies beside its partner or on an atom beside it. A binding energy is the separate parts' energy less the pair's, so it's positive where they attract. At a fixed charge the parts share it in the cheapest way that their counted states allow, which may leave a hole (h⁺) or an electron (e⁻) to the crystal. At a given Fermi level each has its own stable charge, and electrons come and go at that level. A neutral defect is the lowest of its neutral state and its charged ones with their carriers given to the crystal, at the band's edge or self-trapped. Each charge has the lowest sites, shape and spin that were found for it, so a level may join states on unlike sites. Levels are thermodynamic. Stable charges, structures and unlabelled values are HSE06's. A level at or just beyond an edge is of a localised state, and may lie inside the real gap, above all where HSE06's is too narrow. Another functional's values are for the same charges, from its own valence band, and may lie outside its own gap. They're left out where no such state was obtained in it, or its lowest isn't counted. A state isn't counted if a carrier has over 30% of its weight spread on the far half of the atoms, so shallow, hydrogen-like levels are missing, and such a donor or acceptor shows as charged across the gap. Nor is one in which the host breaks down at an extreme charge, by joining its anions with more holes than the parts bring or by further atoms leaving their sites, though most that have a milder charge's shape do count, as do most pairs with v_O at +2. Such states weren't searched in full. A state's energy is its cell's less the perfect cell's, with its electrons exchanged at the valence band's top and no reservoir for its atoms. Its nearest atoms are in Å from its middle. An atom's moment is the spin in its share of the cell, which can be a neighbour's dangling bond's. A small v is a vacancy.", "notes_with_values_in_HSE06_unless_they_name_another_method": ["Some of these results are doubtful; see the notes after them."], "band_gap_eV": {"HSE06": 5.21, "PBE0": 5.97, "r2SCAN": 4.16}, "binding_energies": {"at_fixed_charge": [{"reaction": "Ga_Zr(+1) + Ge_Zr(+1) → Ga_Zr–Ge_Zr(+2)", "doubt": "Undecided, since in HSE06 it would move by +0.8 eV with the rearranged states that aren't counted.", "binding_eV": {"HSE06": 0.44, "PBE0": 0.45}}, {"reaction": "Ga_Zr(0) + Ge_Zr(+1) → Ga_Zr–Ge_Zr(+1)", "doubt": "Undecided, since in HSE06 it would move by +0.5 eV with the rearranged states that aren't counted.", "binding_eV": {"HSE06": 0.55, "PBE0": 0.55, "r2SCAN": 0.45, "r2SCAN_in_the_large_cell": 0.43}}, {"reaction": "Ga_Zr(0) + Ge_Zr(0) → Ga_Zr–Ge_Zr(0)", "binding_eV": {"HSE06": 0.43, "PBE0": 0.43, "r2SCAN": 0.46, "r2SCAN_in_the_large_cell": 0.45}}, {"reaction": "Ga_Zr(-1) + Ge_Zr(0) → Ga_Zr–Ge_Zr(-1)", "binding_eV": {"HSE06": 0.34, "PBE0": 0.34, "r2SCAN": 0.3, "r2SCAN_in_the_large_cell": 0.26}}, {"reaction": "Ga_Zr(-1) + Ge_Zr(-2) → Ga_Zr–Ge_Zr(-3)", "binding_eV": {"HSE06": -0.01, "PBE0": -0.01, "r2SCAN": 0.0, "r2SCAN_in_the_large_cell": -0.05}}], "by_fermi_level_in_HSE06": [{"fermi_level": "the host's own trapped hole's", "reaction": "Ga_Zr(+2) + Ge_Zr(+1) + e⁻ → Ga_Zr–Ge_Zr(+2)", "doubt": "Undecided, since in HSE06 it would move by +0.5 eV with the rearranged states that aren't counted.", "binding_eV": {"HSE06": 0.36}}, {"fermi_level": "mid-gap", "reaction": "Ga_Zr(-1) + Ge_Zr(0) → Ga_Zr–Ge_Zr(-1)", "binding_eV": {"HSE06": 0.34}}, {"fermi_level": "the conduction band's bottom", "reaction": "Ga_Zr(-1) + Ge_Zr(-2) → Ga_Zr–Ge_Zr(-3)", "binding_eV": {"HSE06": -0.01}}], "between_neutral_defects_in_HSE06": {"binding_eV": {"HSE06": 0.43}, "with_their_carriers_in_the_crystal": []}, "further_apart_in_r2SCAN": {"charge": -1, "about": "Some pairings beyond nearest neighbours, on the nearest pair's kinds of site, each relaxed once at its spin, with no search. A negative energy means that it's bound more strongly.", "pairings": [{"sites_apart_Å": 4.56, "energy_above_the_nearest_pair_eV": {"r2SCAN": 0.24}}]}}, "stable_charges_in_HSE06": [2, 1, 0, -1, -3], "charge_transition_levels": [{"transition": "(+2/+1)", "above_valence_band_eV": {"HSE06": 0.37, "PBE0": 0.76, "r2SCAN": -0.22, "r2SCAN_in_the_large_cell": -0.22}, "below_conduction_band_in_HSE06_eV": 4.83}, {"transition": "(+1/0)", "above_valence_band_eV": {"HSE06": 0.7, "PBE0": 1.08, "r2SCAN": 0.02, "r2SCAN_in_the_large_cell": 0.01}, "below_conduction_band_in_HSE06_eV": 4.51}, {"transition": "(0/-1)", "above_valence_band_eV": {"HSE06": 0.87, "PBE0": 1.26, "r2SCAN": 0.31, "r2SCAN_in_the_large_cell": 0.33}, "below_conduction_band_in_HSE06_eV": 4.33}, {"transition": "(-1/-3)", "above_valence_band_eV": {"HSE06": 3.88, "PBE0": 4.27, "r2SCAN": 3.19, "r2SCAN_in_the_large_cell": 3.2}, "below_conduction_band_in_HSE06_eV": 1.32}], "levels_of_metastable_charges_between": [{"transition": "(-1/-2)", "above_valence_band_eV": {"HSE06": 4.22, "r2SCAN": 3.47}, "below_conduction_band_in_HSE06_eV": 0.99}, {"transition": "(-2/-3)", "above_valence_band_eV": {"HSE06": 3.55, "r2SCAN": 2.91}, "below_conduction_band_in_HSE06_eV": 1.66}], "parts_alone": {"Ga_Zr": {"stable_charges_in_HSE06": [2, 1, 0, -1], "charge_transition_levels": [{"transition": "(+2/+1)", "above_valence_band_eV": {"HSE06": 0.26, "PBE0": 0.63}, "below_conduction_band_in_HSE06_eV": 4.95}, {"transition": "(+1/0)", "above_valence_band_eV": {"HSE06": 0.48, "PBE0": 0.86}, "below_conduction_band_in_HSE06_eV": 4.73}, {"transition": "(0/-1)", "above_valence_band_eV": {"HSE06": 0.78, "PBE0": 1.17, "r2SCAN": 0.15, "r2SCAN_in_the_large_cell": 0.14}, "below_conduction_band_in_HSE06_eV": 4.42}]}, "Ge_Zr": {"stable_charges_in_HSE06": [1, 0, -2], "charge_transition_levels": [{"transition": "(+1/0)", "above_valence_band_eV": {"HSE06": 0.58, "PBE0": 0.96, "r2SCAN": 0.04, "r2SCAN_in_the_large_cell": 0.03}, "below_conduction_band_in_HSE06_eV": 4.63}, {"transition": "(0/-2)", "above_valence_band_eV": {"HSE06": 3.71, "PBE0": 4.09, "r2SCAN": 3.04, "r2SCAN_in_the_large_cell": 3.05}, "below_conduction_band_in_HSE06_eV": 1.5}], "levels_of_metastable_charges_between": [{"transition": "(0/-1)", "above_valence_band_eV": {"HSE06": 3.96, "PBE0": 4.35, "r2SCAN": 3.24, "r2SCAN_in_the_large_cell": 3.25}, "below_conduction_band_in_HSE06_eV": 1.25}, {"transition": "(-1/-2)", "above_valence_band_eV": {"HSE06": 3.46, "PBE0": 3.84, "r2SCAN": 2.84, "r2SCAN_in_the_large_cell": 2.84}, "below_conduction_band_in_HSE06_eV": 1.75}]}}, "states": [{"method": "HSE06", "charge": 2, "stable_for_fermi_levels_eV": [0.0, 0.37], "net_spin_μB": 3, "structure": "One Ga lies 0.38 Å from a 7-fold site of Zr, with 6 O at 1.86 to 2.32 Å. One Ge lies 0.38 Å from a 7-fold site of Zr, with 6 O at 1.84 to 2.04 Å. Those two atoms are 4.01 Å apart. Its largest moments, in μB, are 0.98 on O, 0.93 on O and 0.83 on O.", "energy_eV": {"HSE06": 306.62}, "of_which_Kumagai_Oba_correction_eV": -0.09, "nearest_atoms": ["Ga -0.21 1.39 1.43", "Ge 0.21 -1.39 -1.43", "O -1.40 -2.29 -1.47", "O -1.90 2.08 1.12", "O 0.94 -2.25 0.10", "O 0.47 2.42 2.88", "O -0.52 -0.54 -2.98", "O 1.24 -2.69 -2.38", "O 1.63 -0.15 -1.87", "O 1.34 0.24 0.90", "O 0.86 2.63 0.25", "O -0.73 0.13 -0.45", "O -1.30 -0.30 2.14", "O 1.03 -0.20 3.37"], "next_state_found": {"method": "HSE06", "higher_by_eV": {"HSE06": 0.08}, "net_spin_μB": 3, "structure": "One Ga lies on a 7-fold site of Zr, with 6 O at 1.85 to 2.30 Å. One Ge lies 0.38 Å from a 7-fold site of Zr, with 6 O at 1.84 to 2.05 Å. Those two atoms are 4.00 Å apart. Its largest moments, in μB, are 0.97 on O, 0.88 on O and 0.80 on O."}}, {"method": "HSE06", "charge": 1, "stable_for_fermi_levels_eV": [0.37, 0.7], "net_spin_μB": 2, "structure": "One Ga lies 0.30 Å from a 7-fold site of Zr, with 5 O at 1.87 to 2.43 Å. One Ge lies 0.38 Å from a 7-fold site of Zr, with 6 O at 1.85 to 2.00 Å. Those two atoms are 4.08 Å apart. Its largest moments, in μB, are 1.00 on O and 0.82 on O.", "energy_eV": {"HSE06": 306.993}, "of_which_Kumagai_Oba_correction_eV": -0.115, "nearest_atoms": ["Ga -0.30 -1.27 1.57", "Ge 0.30 1.27 -1.57", "O -1.31 2.17 -1.62", "O -1.78 -2.23 0.96", "O -1.26 0.27 2.10", "O 1.04 2.14 -0.05", "O 0.53 -2.53 2.73", "O 1.33 2.56 -2.53", "O -0.44 0.41 -3.13", "O 1.71 0.02 -2.00", "O 1.32 -0.41 0.78", "O -0.65 -0.20 -0.59", "O 1.12 0.04 3.21", "O 1.07 -2.85 0.06"], "next_state_found": {"method": "HSE06", "higher_by_eV": {"HSE06": 0.12}, "net_spin_μB": 2, "structure": "One Ga lies 0.33 Å from a 7-fold site of Zr, with 6 O at 1.86 to 2.34 Å. One Ge lies 0.31 Å from a 7-fold site of Zr, with 6 O at 1.87 to 1.99 Å. Those two atoms are 3.92 Å apart. Its largest moments, in μB, are 0.89 on O, 0.61 on O and 0.40 on O."}}, {"method": "HSE06", "charge": 0, "stable_for_fermi_levels_eV": [0.7, 0.87], "net_spin_μB": 1, "structure": "One Ga lies on a 7-fold site of Zr, with 6 O at 1.89 to 2.46 Å. One Ge lies 0.32 Å from a 7-fold site of Zr, with 6 O at 1.87 to 2.00 Å. Those two atoms are 3.96 Å apart. Its largest moments, in μB, are 0.60 on O and 0.37 on O.", "energy_eV": {"HSE06": 307.69}, "of_which_Kumagai_Oba_correction_eV": 0, "nearest_atoms": ["Ga -0.26 -1.20 1.55", "Ge 0.26 1.20 -1.55", "O -1.33 2.18 -1.66", "O -0.63 -0.20 -0.67", "O -1.75 -2.20 0.96", "O -1.30 0.27 2.15", "O 1.21 -0.39 0.64", "O 1.01 2.18 -0.08", "O 0.53 -2.54 2.72", "O -0.44 0.43 -3.19", "O 1.74 0.04 -2.11", "O 1.32 2.56 -2.55", "O 1.08 0.02 3.19", "O 1.06 -2.91 0.05"], "next_state_found": {"method": "HSE06", "higher_by_eV": {"HSE06": 0.03}, "net_spin_μB": 1, "structure": "One Ga lies on a 7-fold site of Zr, with 5 O at 1.89 to 2.09 Å. One Ge lies on a 7-fold site of Zr, with 6 O at 1.85 to 2.34 Å. Those two atoms are 4.25 Å apart. Its largest moments, in μB, are 0.64 on O and 0.30 on O."}}, {"method": "HSE06", "charge": -1, "stable_for_fermi_levels_eV": [0.87, 3.88], "net_spin_μB": 0, "structure": "One Ga lies on a 7-fold site of Zr, with 5 O at 1.91 to 2.07 Å. One Ge lies on a 7-fold site of Zr, with 6 O at 1.84 to 2.39 Å. Those two atoms are 4.15 Å apart.", "energy_eV": {"HSE06": 308.564}, "of_which_Kumagai_Oba_correction_eV": 0.264, "nearest_atoms": ["Ga -0.23 -1.54 1.38", "Ge 0.23 1.54 -1.38", "O -0.67 2.89 -0.50", "O -1.26 0.42 -1.57", "O 1.10 0.48 -0.11", "O -1.18 -2.99 2.18", "O -0.40 2.16 -3.08", "O -1.76 -0.41 1.08", "O 1.77 2.53 -2.04", "O 0.64 -0.23 2.62", "O 1.39 -2.47 0.53", "O -0.87 -2.21 -0.47", "O 1.51 -0.11 -2.55", "O 1.21 -2.77 3.24", "O 1.70 2.84 0.69"], "next_state_found": {"method": "HSE06", "higher_by_eV": {"HSE06": 0.09}, "net_spin_μB": 0, "structure": "One Ga lies on a 7-fold site of Zr, with 6 O at 1.93 to 2.41 Å. One Ge lies on a 7-fold site of Zr, with 6 O at 1.86 to 2.37 Å. Those two atoms are 3.38 Å apart."}}, {"method": "HSE06", "charge": -2, "stable_for_fermi_levels_eV": null, "net_spin_μB": 1, "structure": "One Ga lies on a 7-fold site of Zr, with 6 O at 1.94 to 2.40 Å. One Ge lies 0.44 Å from a 7-fold site of Zr, with 3 O at 1.81 to 1.84 Å. Those two atoms are 2.91 Å apart. Its largest moments, in μB, are 0.49 on Ge.", "energy_eV": {"HSE06": 312.783}, "of_which_Kumagai_Oba_correction_eV": 0.641}, {"method": "HSE06", "charge": -3, "stable_for_fermi_levels_eV": [3.88, 5.21], "net_spin_μB": 0, "structure": "One Ga lies on a 7-fold site of Zr, with 6 O at 1.93 to 2.37 Å. One Ge lies 0.31 Å from a 7-fold site of Zr, with 3 O at 1.94 to 2.01 Å. Those two atoms are 4.08 Å apart.", "energy_eV": {"HSE06": 316.331}, "of_which_Kumagai_Oba_correction_eV": 1.183, "nearest_atoms": ["Ga 0.30 -1.53 -1.32", "Ge -0.30 1.53 1.32", "O 1.25 -0.46 -0.02", "O -1.91 0.47 1.12", "O -0.68 -2.99 -0.47", "O -1.29 -0.41 -1.52", "O -1.22 3.04 2.17", "O -0.83 2.24 -0.49", "O -0.36 -2.20 -3.10", "O 1.92 -2.62 -2.12", "O 1.55 0.08 -2.52", "O 1.73 2.76 0.25", "O 0.78 -0.16 3.00", "O 1.26 2.69 3.22", "O 1.73 -2.86 0.67"], "next_state_found": {"method": "HSE06", "higher_by_eV": {"HSE06": 0.08}, "net_spin_μB": 0, "structure": "One Ga lies 0.33 Å from a 7-fold site of Zr, with 4 O at 1.88 to 1.94 Å. One Ge lies 0.42 Å from a 7-fold site of Zr, with 3 O at 1.94 to 1.97 Å. Those two atoms are 2.90 Å apart."}}, {"method": "HSE06", "charge": -4, "stable_for_fermi_levels_eV": null, "net_spin_μB": 1, "structure": "One Ge lies 0.36 Å from a 7-fold site of Zr, with 3 O at 1.92 to 2.01 Å. One Ga lies 0.32 Å from a 7-fold site of Zr, with 3 O at 1.93 to 2.00 Å. Those two atoms are 3.52 Å apart. Its largest moments, in μB, are 0.50 on Ga.", "energy_eV": {"HSE06": 321.947}, "of_which_Kumagai_Oba_correction_eV": 1.833}, {"method": "HSE06", "charge": -5, "stable_for_fermi_levels_eV": null, "net_spin_μB": 0, "structure": "One Ge lies 0.38 Å from a 7-fold site of Zr, with 3 O at 1.86 to 2.04 Å. One Ga lies on a 7-fold site of Zr, with 7 O at 2.11 to 2.72 Å. Those two atoms are 3.65 Å apart.", "energy_eV": {"HSE06": 327.443}, "of_which_Kumagai_Oba_correction_eV": 2.681}], "search": {"charges_tried": [-5, -4, -3, -2, -1, 0, 1, 2], "r2SCAN_relaxations_in_the_small_cell": 501, "r2SCAN_relaxations_in_the_main_cell": 80, "HSE06_relaxations": 38}, "host_crystal": {"lattice": "relaxed in r²SCAN", "primitive_cell_Å": ["5.1540 0.0000 -0.0098", "0.0000 5.2256 0.0000", "-0.8618 0.0000 5.2606"], "atoms_Å": ["Zr 0.9036 0.2201 1.5249", "Zr 3.3885 5.0055 3.7259", "Zr 3.8195 2.8328 1.0956", "Zr 0.4727 2.3927 4.1552", "O -0.1904 3.8812 2.7459", "O 4.4826 1.3444 2.5049", "O 4.0516 1.2684 5.1352", "O 0.2405 3.9572 0.1156", "O 1.6574 0.8734 3.4432", "O 2.6348 4.3522 1.8076", "O 2.2039 3.4861 4.4379", "O 2.0883 1.7394 0.8129"], "static_permittivity_in_r2SCAN_xx_yy_zz": [22.5, 21.0, 16.8], "supercells": {"small": {"atoms": 72, "nearest_image_Å": 9.6}, "main": {"atoms": 144, "nearest_image_Å": 12.5, "matrix": [[-1, -2, -1], [1, -2, 1], [-2, 1, 1]], "k_point": [0.23, -0.23, 0.208]}, "large": {"atoms": 288, "nearest_image_Å": 16}}}, "notes_on_the_results": {"notes_with_values_in_HSE06_unless_they_name_another_method": ["Ga_Zr–Ge_Zr(+2) has another spin within 0.1 eV, so its spin is undecided.", "Ga_Zr–Ge_Zr(+1) has a state in which atoms of the host have joined or left their sites to take the further holes, which isn't counted. It would lie under the less positive charges for a Fermi level below 1.43 eV. The state that is given lies 1.29 eV above it.", "Ga_Zr–Ge_Zr(+2) has a state in which atoms of the host have joined or left their sites to take the further holes, which isn't counted. It would lie under the less positive charges for a Fermi level below 1.29 eV. The state that is given lies 1.92 eV above it.", "Ga_Zr(+1) has a state in which atoms of the host have joined or left their sites to take the further holes, which isn't counted. It would lie under the less positive charges for a Fermi level below 1.09 eV. The state that is given lies 0.91 eV above it.", "Ga_Zr(+2) has a state in which atoms of the host have joined or left their sites to take the further holes, which isn't counted. It would lie under the less positive charges for a Fermi level below 0.99 eV. The state that is given lies 1.46 eV above it.", "In HSE06 the host traps a hole by itself, 0.17 eV from the band's edge, so a further one that a defect holds no more than 0.05 eV deeper isn't counted."]}, "run_times": ["search of many r²SCAN relaxations, four at a time, in the small cell, 10 runs (72 atoms): 806 to 1,660 s each on 16 vCPUs (AMD EPYC).", "r²SCAN relaxation, in the main cell, 82 runs: 39 to 371 s each on 8 vCPUs (AMD EPYC, Intel Xeon).", "HSE06 band edges, in the primitive cell (12 atoms): 15 s on 32 vCPUs (AMD EPYC).", "r²SCAN band edges, in the primitive cell, 2 runs (12 atoms): 4 to 33 s each on 32 vCPUs (AMD EPYC).", "HSE06 relaxation, in the main cell, 39 runs: 6 to 23 s each on one H100.", "HSE06 relaxation, in the main cell, which ended unfinished, 2 runs: 41 to 43 s each on one H100.", "r²SCAN relaxation, in the large cell, 6 runs: 4 to 11 s each on one H100.", "PBE0 relaxation, in the main cell, 6 runs: 5 to 14 s each on one H100.", "PBE0 band edges, in the primitive cell (12 atoms): 13 s on 32 vCPUs (AMD EPYC)."]}